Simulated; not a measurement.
{"formula": "C11H17N5S2", "space_group": "P-1", "property": "Bader charges", "method": {"name": "r²SCAN+rVV10, with Bader's analysis of the density", "program": "our DFT code", "known_error": "In our tests on over 100 crystals, our DFT code's and VASP's mean charges of an element differed by 0.01 e in the median, and by about 0.3 e at most, in perchlorates, where our DFT code's match a calculation with all the electrons."}, "notes": ["Sites are numbered by element in the order of the structure's list, and are given only where an element's atoms differ by 0.05 e or more.", "A Bader charge is not an oxidation state: in a salt it's usually smaller, and in an alloy it also counts how the atoms share the space.", "Our own script averages the atoms' charges, and gives any maximum of the density on a bond between two like atoms of a non-metal or metalloid to those atoms.", "The remaining notes are on the crystal's structure and ground state.", "In a crystal of molecules, the gap in r²SCAN+rVV10 was typically 35 to 45% narrower than by G₀W₀ in our tests."], "values": {"mean_charges_e": {"C": 0.37, "H": 0.04, "N": -1.08, "S": 0.31}, "charges_of_unlike_sites_e": {"C1": -0.03, "C2": 0.33, "C3": 0.35, "C4": -0.02, "C5": 0.34, "C6": -0.01, "C7": 0.5, "C8": 0.95, "C9": -0.04, "C10": 0.72, "C11": 0.97, "H1": 0.05, "H2": 0.04, "H3": 0.02, "H4": 0.01, "H5": 0.02, "H6": 0.0, "H7": 0.08, "H8": 0.05, "H9": 0.04, "H10": 0.06, "H11": 0.04, "H12": 0.02, "H13": 0.02, "H14": 0.04, "H15": 0.1, "H16": 0.07, "H17": 0.04, "N1": -0.68, "N2": -1.28, "N3": -0.84, "N4": -1.32, "N5": -1.26, "S1": 0.02, "S2": 0.6}, "mean_basin_volumes_Å3": {"C": 8.9, "H": 6.5, "N": 14.4, "S": 25.0}}, "structure": {"cell": {"a": 7.833, "b": 8.142, "c": 11.668, "alpha": 86.84, "beta": 77.69, "gamma": 65.51}, "sites": [["C", "2i", 0.1149, 0.1334, 0.1319], ["C", "2i", 0.1225, 0.5034, 0.1888], ["C", "2i", 0.125, 0.2815, 0.0493], ["C", "2i", 0.1547, 0.6752, 0.18], ["C", "2i", 0.2172, 0.9095, 0.4066], ["C", "2i", 0.2456, 0.4611, 0.5159], ["C", "2i", 0.2551, 0.2751, 0.5288], ["C", "2i", 0.288, 0.0016, 0.588], ["C", "2i", 0.2981, 0.1595, 0.6216], ["C", "2i", 0.3644, 0.7816, 0.7307], ["C", "2i", 0.3668, 0.6082, 0.7628], ["H", "2i", 0.0298, 0.4643, 0.8031], ["H", "2i", -0.02, 0.38, 0.0458], ["H", "2i", 0.0511, 0.1875, 0.222], ["H", "2i", 0.026, 0.0743, 0.1055], ["H", "2i", 0.0691, 0.7623, 0.2576], ["H", "2i", 0.1097, 0.7484, 0.1028], ["H", "2i", 0.191, 0.8063, 0.461], ["H", "2i", 0.1209, 0.5586, 0.5755], ["H", "2i", 0.1645, 0.4293, 0.2669], ["H", "2i", 0.096, 0.985, 0.3658], ["H", "2i", 0.1984, 0.2262, 0.9604], ["H", "2i", 0.2348, 0.5033, 0.4264], ["H", "2i", 0.2569, 0.0254, 0.1302], ["H", "2i", 0.3047, 0.648, 0.174], ["H", "2i", 0.3296, 0.1878, 0.7017], ["H", "2i", 0.3464, 0.846, 0.3384], ["H", "2i", 0.3731, 0.4676, 0.535], ["N", "2i", 0.2203, 0.1963, 0.4433], ["N", "2i", 0.2239, 0.3837, 0.0836], ["N", "2i", 0.2388, 0.0333, 0.4803], ["N", "2i", 0.309, 0.8396, 0.6342], ["N", "2i", 0.3627, 0.4696, 0.7859], ["S", "2i", 0.4229, 0.8968, 0.8298], ["S", "2i", 0.4589, 0.2992, 0.0476]], "relaxed_in": "r²SCAN+rVV10", "starting_structure": "a measured one from the Crystallography Open Database"}, "ground_state": {"method": "r²SCAN+rVV10", "program": "our DFT code", "energy_above_hull_meV_per_atom": 237, "magnetic_order": "none"}, "run_times": {"this_property": ["Our DFT code, r²SCAN+rVV10 single point with Bader charges (70 atoms, 75 k-points): 44 s on 16 vCPUs (AMD EPYC)."]}}